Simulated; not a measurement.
{"formula": "CuSeO4", "space_group": "C2/c", "property": "effective masses", "method": {"name": "r²SCAN without spin–orbit coupling or phonons, as the bare bands' conductivity masses, averaged over each edge's carriers at 300 K", "program": "The DFT code and BoltzTraP2 26.3.1"}, "notes": ["A carrier's mass is the harmonic mean over directions.", "The distance to the next band is the least at one k-point, among the states within 0.1 eV of the edge.", "A density-of-states mass is that of one band with both spins which would hold as many carriers.", "The moments are held in their order, which a real crystal may have lost at 300 K. Another order, even of nearly the same energy, can halve or double a heavy mass.", "Coordinates of k are in the reciprocal axes of the conventional cell.", "The remaining notes are on the crystal's structure and ground state.", "r²SCAN binds monovalent Cu in oxides too weakly against divalent Cu and the metal, by about 0.1 eV for each Cu atom in our test against measurement. So it makes Cu₂O unstable against CuO and Cu, though the real one is stable.", "r²SCAN can choose the wrong magnetic order, or give one to a crystal that really has none."], "caution": "Some of these results are doubtful; see the notes after them.", "values": {"electron_mass_mₑ": 7.7, "electron_masses_by_direction_mₑ": {"at 5° from [10−1]": 6.4, "along b": 7.3, "at 7° from [101]": 10}, "electron_density_of_states_mass_mₑ": 5.6, "effective_density_of_conduction_states_at_300_K_per_cm3": 3.4e+20, "conduction_bottom_at": "near k = (0.89, 0, −0.22)", "distance_to_the_next_conduction_band_of_its_spin_eV": 0.0, "distance_to_the_conduction_bottom_of_the_other_spin_eV": 1.46, "hole_mass_mₑ": 2.7, "hole_masses_by_direction_mₑ": {"at 3° from the normal to the ab plane": 1.6, "at 3° from a": 4.1, "along b": 4.5}, "hole_density_of_states_mass_mₑ": 1.7, "effective_density_of_valence_states_at_300_K_per_cm3": 5.6e+19, "valence_top_at": "zone-boundary point k = (1, 0, 0)", "distance_to_the_next_valence_band_of_its_spin_eV": 0.37, "distance_to_the_valence_top_of_the_other_spin_eV": 0.59}, "structure": {"cell": {"a": 7.896, "b": 5.691, "c": 7.679, "beta": 96.35}, "sites": [["Cu", "4c", 0.25, 0.25, 0], ["Se", "4e", 0, 0.0754, 0.25], ["O", "8f", 0.0242, 0.2397, 0.0768], ["O", "8f", 0.1766, 0.0816, 0.787]], "relaxed_in": "r²SCAN", "starting_structure": "a calculated one from the Alexandria database"}, "ground_state": {"method": "r²SCAN", "program": "dft", "energy_above_hull_meV_per_atom": 7, "magnetic_order": "ferromagnetic"}, "notes_on_the_results": {"notes": ["HSE06 puts the conduction bottom near k = (0.83, 0, −0.33), so the electrons' masses may differ from these.", "The gap of these bands, 1.55 eV, is well under HSE06's, 3.89, but HSE06 can overstate the gaps of such compounds, so either may be the nearer.", "The remaining notes are on the crystal's structure and ground state.", "The crystal lies 7 meV per atom above another structure of this formula, one from the Materials Project in space group Pnma.", "Without a U, the gap in r²SCAN of a compound with moments on an open d shell can be several times too narrow."], "on_the_method": {"known_error": "We have no test on magnets or on bands as narrow as its electrons', whose masses depend strongly on the functional, and whose real carriers often hop as small polarons."}}, "run_times": {"this_property": ["r²SCAN single point with band energies, 6 runs (12 atoms, 256 k-points, spin-polarised): from 9 s (bands at 1 k-point) to 23 s (bands at 320 k-points) on 16 vCPUs (AMD EPYC), summing to 1.8 min.", "BoltzTraP2, band interpolation and Boltzmann transport (12 atoms, 4 bands, 520 irreducible k-points): 7 s on 4 vCPUs (Intel Xeon).", "Together these used 29 vCPU-minutes."]}}